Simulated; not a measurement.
{"formula": "Zr4AuC2S", "space_group": "P-6m2", "property": "plasma frequency and Fermi velocity", "method": {"name": "r²SCAN", "program": "The DFT code and BoltzTraP2 26.3.1", "known_error": "In our tests on 28 metals, its plasma frequencies missed the measured ones by 13% in the median and were mostly too high, most of all in the magnets Fe and FeSn, at 1.7 and 2.6 times the measured."}, "notes": ["BoltzTraP2 interpolated the bands from 300 irreducible k-points. The sums over the Fermi surface are at 300 K, without spin–orbit coupling. The plasma frequency is Drude's, unscreened. All electrons are taken to have one mean free path λ, which isn't calculated. Correlations that make electrons heavier are left out.", "These are the figures of the magnetic order that is given, and can change much with that order."], "caution": "The crystal's structure or ground state is in some doubt; see the notes after the results.", "structure": {"cell": {"a": 3.388, "c": 13.114}, "sites": [["Zr", "2g", 0, 0, 0.3609], ["Zr", "2h", "1/3", "2/3", 0.1697], ["Au", "1a", 0, 0, 0], ["C", "2i", "2/3", "1/3", 0.2652], ["S", "1d", "1/3", "2/3", 0.5]], "relaxed_in": "r²SCAN", "starting_structure": "a calculated one from the Open Quantum Materials Database"}, "values": {"plasma_frequency_eV": 3.19, "rms_fermi_velocity_1e5_m_per_s": 3.71, "resistivity_times_mean_free_path_1e-16_ohm_m2": 21.3, "lowest_plasma_frequency_eV": 2.14, "highest_plasma_frequency_eV": 3.6, "resistivity_times_mean_free_path_along_best_axis_1e-16_ohm_m2": 17.8, "resistivity_times_mean_free_path_along_worst_axis_1e-16_ohm_m2": 35.2, "spin_polarisation_of_current_percent": 3}, "ground_state": {"method": "r²SCAN", "program": "dft", "energy_above_hull_meV_per_atom": 40, "magnetic_order": "ferromagnetic", "kind_of_order_is_decided_in_this_method": false}, "notes_on_the_results": {"notes": ["The plasma frequency is 3.60 eV in the ab plane and 2.14 along c, with a root mean square of 3.19.", "The resistivity times λ is 17.8 × 10⁻¹⁶ Ω m² in the ab plane and 35.2 along c, with a harmonic mean of 21.3.", "The mean plasma frequency is 2.28 eV for the majority spin and 2.22 eV for the minority spin, which add in squares. In these sums the two spins have 0.17 and 0.29 states per eV and atom, with root-mean-square velocities of 4.33 and 3.28 × 10⁵ m/s. With one relaxation time, the current's spin polarisation is 3%, in favour of the majority spin.", "The remaining notes are on the crystal's structure and ground state.", "The magnetic order is undecided, since the lowest states are too close to rank with confidence. DFT often gives a metal weak moments that the real one lacks, so this one's may not be real.", "Spin–orbit coupling takes the ground state's density of states at the Fermi level from 0.46 to 0.58 per eV per atom."]}, "run_times": {"this_property": ["r²SCAN single point with band energies, 5 runs (8 atoms, 900 k-points, spin-polarised): from 16 s (bands at 72 k-points) to 34 s (bands at 320 k-points) on 16 vCPUs (AMD EPYC), summing to 2.1 min.", "BoltzTraP2, band interpolation and Boltzmann transport, 3 runs (8 atoms, 8 bands): from 5 s (72 irreducible k-points) to 9 s (120 irreducible k-points) on 4 vCPUs (Intel Xeon), summing to 20 s.", "Together these used 34 vCPU-minutes."]}}